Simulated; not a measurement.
{"formula": "TiIr4Zn3", "space_group": "I4/mmm", "property": "orbital make-up of the electronic states", "method": {"name": "r²SCAN, with Löwdin's projections of the states", "program": "our DFT code", "known_error": "In our tests on 61 crystals, our DFT code and VASP agreed within 0.05 eV on a centre and 1 point on a share nine times in ten, but another choice of orbitals often changes a share by 10 to 60% of itself, and typically moves a centre by 0.1 eV, or by 0.3 for an early metal's d and 0.7 for a metal's p."}, "notes": ["Our DFT code projects the states on free atoms' orbitals, made orthogonal by Löwdin's method, and our own script averages over energy, so counts and shares are approximate.", "A shell's centre is the mean energy of the middle 80% of its filled states, over all its element's atoms, and its marks are the means around their 10% and 90% points. Its count includes its share of the bonds, so a formally empty shell has one too.", "In our tests against measurement (in arXiv:1505.05245 and arXiv:2007.11150), r²SCAN put the d states of Zn and Cd 1.6 to 3.2 eV too high.", "Energies are from the Fermi level, and states are counted down to −12 eV, or −17 for Ti 3d and Zn 3d. A shell may have gaps between its marks, so its centre is a mean and needn't be a level. Weight in a distant band can pull a mark far out, and the centre too.", "Densities of states are of both spins, and are converged to about 5%, except beside narrow peaks and in dips. Those at the Fermi level are averaged over about 0.1 eV, so beside a steep edge they take in its tail.", "The rest of the states lies in shells that aren't named, such as most elements' outer s, or in no orbital, as between the atoms. Most metals' empty p shells aren't projected on, so their neighbours' counts and shares take in part of that weight.", "These states are calculated without spin–orbit coupling, which would split Ir 5d."], "values": {"filled_shells": {"Ti 3d": {"electrons_per_atom": 2.8, "centre_eV": -2.85, "lower_mark_eV": -5.4, "upper_mark_eV": -0.9}, "Ir 5d": {"electrons_per_atom": 8.3, "centre_eV": -2.68, "lower_mark_eV": -5.6, "upper_mark_eV": -0.8}, "Zn 3d": {"electrons_per_atom": 9.9, "centre_eV": -6.95, "lower_mark_eV": -7.4, "upper_mark_eV": -5.6}}, "states_at_the_fermi_level_per_eV_per_atom": 0.33, "mean_states_per_eV_per_atom_in_ranges_from_the_fermi_level": {"−1.5 to 0 eV": 0.9, "−0.3 to 0 eV": 0.43, "0 to 0.3 eV": 0.29, "0 to 1.5 eV": 0.23}, "shares_at_the_fermi_level_percent": {"Ir 5d": 59, "Ti 3d": 12, "Zn 3d": 3, "the rest": 26}, "states_at_the_fermi_level_per_eV_per_atom_of_its_element": {"Ti 3d": 0.32, "Ir 5d": 0.39, "Zn 3d": 0.024}}, "structure": {"cell": {"a": 4.276, "c": 12.051}, "sites": [["Ti", "2a", 0, 0, 0], ["Ir", "8g", 0, 0.5, 0.1268], ["Zn", "2b", 0, 0, 0.5], ["Zn", "4e", 0, 0, 0.2513]], "relaxed_in": "r²SCAN", "starting_structure": "a calculated one from the Alexandria database"}, "ground_state": {"method": "r²SCAN", "program": "our DFT code", "energy_above_hull_meV_per_atom": 31, "magnetic_order": "none"}, "notes_on_the_results": {"notes": ["Within 1.5 eV of the Fermi level the density of states, per eV and atom and averaged over about 0.1 eV, is highest (1.30) at −1.40 eV. Within 1.5 eV of the Fermi level it is lowest (0.13) at +0.95 eV."]}, "run_times": {"this_property": ["Our DFT code, r²SCAN single point with density of states (8 atoms, 9×9×9 k-mesh, 16×16×16 k-mesh for the density of states): 20 s on 16 vCPUs (AMD EPYC)."]}}